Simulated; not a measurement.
{"series": "H beside Al on the Ga site of amorphous InGaZnO₄ in a stack of amorphous Al₂O₃ on amorphous InGaZnO₄, by its depth at interface 1, amorphous InGaZnO₄ under amorphous Al₂O₃", "what_changes": "its depth, and with it the local bonds and strain, which differ from site to site", "about": "These values are gathered from the members' own records, and the series may have further members that aren't given here. A pair of members is compared in the methods that have both. The methods disagree on it if two put it in opposite orders, each by more than any stated margin, and it's otherwise too close to tell if one is within that margin. Signs are counted likewise. A percentage is null where the mean size is within the margin. Agreement between methods doesn't show that they're right.", "quantities": [{"quantity": "the binding energy against the free atoms or radicals, in eV, with the Fermi level at mid-gap in amorphous InGaZnO₄", "methods_and_checks": ["Plane-wave PAW DFT, with waves that fade out about a cutoff of 510 eV and end at 561, the one k-point (¼, ¼, ¼) and 0.01 eV of Gaussian smearing. The meta-GGA r²SCAN and the screened hybrid HSE06 each relaxed all the atoms, at a fixed lattice. The learned potential PET-MAD proposed the forms. Each defect is in its lowest held charge, and a group such as OH is whole unless a note says otherwise. A layer's band edges are calculated apart, in the same functional on a k-mesh, and lined up by the potential at its inner atoms. They are the bulk material's, and lack a thin layer's confinement, though a monolayer's are those of the lone sheet. A crystal's have r²SCAN's shift from spin–orbit coupling, which nothing else has, and a glass's lie in the tails of its bands. Against 10 measured activation energies of H₂'s reaction with dangling bonds and of the H's loss, with zero-point terms, HSE06 was 0.35 eV off on average (16% of their size). That missed our marks, but beat predicting no change between like cases. The others' mean misses were: HISS 0.36 eV (17%), r²SCAN 0.39 eV (18%). At the Si and Ge of a channel, its barriers counted from H₂ in the gas were on average 0.33 eV too low (21%), and its energies to free an H atom 0.48 eV too high (18%). Some of the measured barriers count from H₂ dissolved in the oxide, which could move that first error by 0.1 eV (6%) either way. Those are all in Si, SiGe, SiC or SiO₂, and no other material's, passivant's or step's energy was checked. r²SCAN's anharmonic X–H stretches were on average 2.6% from 12 measured ones, some of them on free surfaces. That failed our check, as it did no better between like cases than predicting no change. Against 10 measured levels of dangling bonds at Si and SiC under SiO₂, HSE06 was 0.58 eV off on average (28% of the gap). That failed our check, as it did no better between like cases than predicting no change. On Si its +1/0 levels were on average 0.31 eV too low (28%), and its 0/−1 levels 0.13 eV too high (12%). On SiC those of a C adatom over a second-layer C, which may not be the measured centre, were 2.01 eV too high (62%). Against 46 measured levels of main-group defects in bulk crystals, placed in the middle of such stacks' channels, HSE06 gave a value for 43, and was 0.13 eV off on average (7% of the gap). That missed our marks, but beat predicting no change between like cases. Against 24 measured levels of transition metals placed likewise, HSE06 was 0.18 eV off on average (13% of the gap). That passed our check. Against 9 measured levels in insulators, which are less surely assigned, HSE06 gave a value for 7, and was 0.54 eV off on average (8% of the insulator's calculated gap), mostly too low. That missed our marks, but beat predicting no change between like cases. Against 36 measured valence offsets at insulators, HSE06 was 0.73 eV off on average (36% of their size), mostly too low. That missed our marks, but beat predicting no change between like cases. HSE06's isotropic hyperfine couplings were a median of 22% from 9 measured ones. That missed our marks, but beat predicting no change between like cases. For amorphous Al₂O₃ on amorphous InGaZnO₄, the HSE06 barrier for holes from amorphous InGaZnO₄ into amorphous Al₂O₃, as a mean over its interfaces, is 1.21 eV (127%) under one laboratory's measurement, and has the opposite sign, so which side's band edge is the higher is probably wrong here."], "members": [{"member": "at a depth of 0.4 Å (Ga14, which was bonded to four O)", "note": "At mid-gap HSE06 has the charge 0 when bare, and +1 with the passivant.", "HSE06": 4.68, "HISS": 4.76, "r²SCAN": 4.38}, {"member": "at a depth of 2.2 Å (Ga3, which was bonded to five O)", "note": "At mid-gap HSE06 has the charge +2 when bare, and +1 with the passivant. Bare: In HSE06 these atoms have left their sites in the clean stack, by up to 1.8 Å: in charge +2, O138 and O266; in charge +1, O266. The energies and levels of such a charge include that rearrangement. Bare: In HSE06's charge +2 the stack's own anions have bonded to each other (O104–O138), which takes two holes. A level that makes such a bond may be the stack's own, and the search reaches it beside only some defects. With the passivant: In HSE06 these atoms have left their sites in the clean stack, by up to 1.8 Å: in charge +3, O138. The energies and levels of such a charge include that rearrangement. With the passivant: In HSE06's charge +3 the stack's own anions have bonded to each other (O104–O138), which takes two holes. A level that makes such a bond may be the stack's own, and the search reaches it beside only some defects.", "HSE06": 4.51, "HISS": 4.52, "r²SCAN": 4.36}, {"member": "at a depth of 6.3 Å (Ga1, which was bonded to four O)", "note": "At mid-gap HSE06 has the charge 0 when bare, and +1 with the passivant. With the passivant: In HSE06 these atoms have left their sites in the clean stack, by up to 1.7 Å: in charge +1, Zn41. The energies and levels of such a charge include that rearrangement.", "HSE06": 4.43, "HISS": 4.6, "r²SCAN": 4.1}], "agreement": {"margin": 0.05, "all methods": {"on_each_member's_sign": {"agree": 3, "disagree": 0}, "on_each_pair's_order": {"agree": 1, "disagree": 1, "too_close_to_tell": 1}}, "HISS against HSE06": {"on_each_member's_sign": {"agree": 3, "disagree": 0}, "on_each_pair's_order": {"agree": 2, "disagree": 1}, "mean_difference": 0.0867, "mean_absolute_difference_as_percent_of_the_mean_size": 1.9, "mean_absolute_difference_in_changes_between_members_as_percent_of_their_mean_size": 64.0}, "r²SCAN against HSE06": {"on_each_member's_sign": {"agree": 3, "disagree": 0}, "on_each_pair's_order": {"agree": 2, "disagree": 0, "too_close_to_tell": 1}, "mean_difference": -0.26, "mean_absolute_difference_as_percent_of_the_mean_size": 5.7, "mean_absolute_difference_in_changes_between_members_as_percent_of_their_mean_size": 72.0}}}, {"quantity": "the energy that passivation takes up, in eV, with atoms exchanged with their elements and the Fermi level at mid-gap in amorphous InGaZnO₄", "methods_and_checks": ["Plane-wave PAW DFT, with waves that fade out about a cutoff of 510 eV and end at 561, the one k-point (¼, ¼, ¼) and 0.01 eV of Gaussian smearing. The meta-GGA r²SCAN and the screened hybrid HSE06 each relaxed all the atoms, at a fixed lattice. The learned potential PET-MAD proposed the forms. Each defect is in its lowest held charge, and a group such as OH is whole unless a note says otherwise. A layer's band edges are calculated apart, in the same functional on a k-mesh, and lined up by the potential at its inner atoms. They are the bulk material's, and lack a thin layer's confinement, though a monolayer's are those of the lone sheet. A crystal's have r²SCAN's shift from spin–orbit coupling, which nothing else has, and a glass's lie in the tails of its bands. Against 10 measured activation energies of H₂'s reaction with dangling bonds and of the H's loss, with zero-point terms, HSE06 was 0.35 eV off on average (16% of their size). That missed our marks, but beat predicting no change between like cases. The others' mean misses were: HISS 0.36 eV (17%), r²SCAN 0.39 eV (18%). At the Si and Ge of a channel, its barriers counted from H₂ in the gas were on average 0.33 eV too low (21%), and its energies to free an H atom 0.48 eV too high (18%). Some of the measured barriers count from H₂ dissolved in the oxide, which could move that first error by 0.1 eV (6%) either way. Those are all in Si, SiGe, SiC or SiO₂, and no other material's, passivant's or step's energy was checked. r²SCAN's anharmonic X–H stretches were on average 2.6% from 12 measured ones, some of them on free surfaces. That failed our check, as it did no better between like cases than predicting no change. Against 10 measured levels of dangling bonds at Si and SiC under SiO₂, HSE06 was 0.58 eV off on average (28% of the gap). That failed our check, as it did no better between like cases than predicting no change. On Si its +1/0 levels were on average 0.31 eV too low (28%), and its 0/−1 levels 0.13 eV too high (12%). On SiC those of a C adatom over a second-layer C, which may not be the measured centre, were 2.01 eV too high (62%). Against 46 measured levels of main-group defects in bulk crystals, placed in the middle of such stacks' channels, HSE06 gave a value for 43, and was 0.13 eV off on average (7% of the gap). That missed our marks, but beat predicting no change between like cases. Against 24 measured levels of transition metals placed likewise, HSE06 was 0.18 eV off on average (13% of the gap). That passed our check. Against 9 measured levels in insulators, which are less surely assigned, HSE06 gave a value for 7, and was 0.54 eV off on average (8% of the insulator's calculated gap), mostly too low. That missed our marks, but beat predicting no change between like cases. Against 36 measured valence offsets at insulators, HSE06 was 0.73 eV off on average (36% of their size), mostly too low. That missed our marks, but beat predicting no change between like cases. HSE06's isotropic hyperfine couplings were a median of 22% from 9 measured ones. That missed our marks, but beat predicting no change between like cases. For amorphous Al₂O₃ on amorphous InGaZnO₄, the HSE06 barrier for holes from amorphous InGaZnO₄ into amorphous Al₂O₃, as a mean over its interfaces, is 1.21 eV (127%) under one laboratory's measurement, and has the opposite sign, so which side's band edge is the higher is probably wrong here."], "members": [{"member": "at a depth of 0.4 Å (Ga14, which was bonded to four O)", "note": "At mid-gap HSE06 has the charge 0 when bare, and +1 with the passivant.", "HSE06": -2.41, "HISS": -2.5, "r²SCAN": -2.05}, {"member": "at a depth of 2.2 Å (Ga3, which was bonded to five O)", "note": "At mid-gap HSE06 has the charge +2 when bare, and +1 with the passivant. Bare: In HSE06 these atoms have left their sites in the clean stack, by up to 1.8 Å: in charge +2, O138 and O266; in charge +1, O266. The energies and levels of such a charge include that rearrangement. Bare: In HSE06's charge +2 the stack's own anions have bonded to each other (O104–O138), which takes two holes. A level that makes such a bond may be the stack's own, and the search reaches it beside only some defects. With the passivant: In HSE06 these atoms have left their sites in the clean stack, by up to 1.8 Å: in charge +3, O138. The energies and levels of such a charge include that rearrangement. With the passivant: In HSE06's charge +3 the stack's own anions have bonded to each other (O104–O138), which takes two holes. A level that makes such a bond may be the stack's own, and the search reaches it beside only some defects.", "HSE06": -2.25, "HISS": -2.26, "r²SCAN": -2.03}, {"member": "at a depth of 6.3 Å (Ga1, which was bonded to four O)", "note": "At mid-gap HSE06 has the charge 0 when bare, and +1 with the passivant. With the passivant: In HSE06 these atoms have left their sites in the clean stack, by up to 1.7 Å: in charge +1, Zn41. The energies and levels of such a charge include that rearrangement.", "HSE06": -2.16, "HISS": -2.34, "r²SCAN": -1.76}], "agreement": {"margin": 0.05, "all methods": {"on_each_member's_sign": {"agree": 3, "disagree": 0}, "on_each_pair's_order": {"agree": 1, "disagree": 1, "too_close_to_tell": 1}}, "HISS against HSE06": {"on_each_member's_sign": {"agree": 3, "disagree": 0}, "on_each_pair's_order": {"agree": 2, "disagree": 1}, "mean_difference": -0.0933, "mean_absolute_difference_as_percent_of_the_mean_size": 4.1, "mean_absolute_difference_in_changes_between_members_as_percent_of_their_mean_size": 68.0}, "r²SCAN against HSE06": {"on_each_member's_sign": {"agree": 3, "disagree": 0}, "on_each_pair's_order": {"agree": 2, "disagree": 0, "too_close_to_tell": 1}, "mean_difference": 0.327, "mean_absolute_difference_as_percent_of_the_mean_size": 14.4, "mean_absolute_difference_in_changes_between_members_as_percent_of_their_mean_size": 72.0}}}]}